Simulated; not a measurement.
{"formula": "Co3Ni7", "space_group": "Amm2", "property": "Bader charges", "method": {"name": "r²SCAN, with Bader's analysis of the density", "program": "our DFT code", "known_error": "In our tests on over 100 crystals, our DFT code's and VASP's mean charges of an element differed by 0.01 e in the median, and by about 0.3 e at most, in perchlorates, where our DFT code's match a calculation with all the electrons."}, "notes": ["Sites are numbered by element in the order of the structure's list, and are given only where an element's atoms differ by 0.05 e or more.", "A Bader charge is not an oxidation state: in a salt it's usually smaller, and in an alloy it also counts how the atoms share the space.", "Our own script averages the atoms' charges, and gives any maximum of the density on a bond between two like atoms of a non-metal or metalloid to those atoms.", "Electrons between the atoms, as in an electride, count as an atom's unless the density has a maximum there.", "The remaining notes are on the crystal's structure and ground state.", "r²SCAN puts the magnetic metals Cr, Fe and Co too low in energy beside many of their compounds, so one that has been made can seem unstable, most of all where that element is among its competing phases.", "r²SCAN can give a metal moments that are too large, or that the real one lacks, and can choose the wrong order."], "structure": {"cell": {"a": 3.519, "b": 3.522, "c": 17.101}, "sites": [["Co", "2a", 0, 0, 0], ["Co", "2a", 0, 0, 0.4012], ["Co", "2b", 0.5, 0, 0.0978], ["Ni", "2a", 0, 0, 0.1988], ["Ni", "2a", 0, 0, 0.5999], ["Ni", "2a", 0, 0, 0.7998], ["Ni", "2b", 0.5, 0, 0.3012], ["Ni", "2b", 0.5, 0, 0.4995], ["Ni", "2b", 0.5, 0, 0.6989], ["Ni", "2b", 0.5, 0, 0.8996]], "relaxed_in": "r²SCAN", "starting_structure": "a calculated one from the Alexandria database"}, "values": {"mean_charges_e": {"Co": 0.17, "Ni": -0.07}, "charges_of_unlike_sites_e": {"Ni1": -0.03, "Ni2": -0.1, "Ni3": -0.04, "Ni4": -0.04, "Ni5": -0.14, "Ni6": -0.05, "Ni7": -0.1}, "mean_basin_volumes_Å3": {"Co": 10.4, "Ni": 10.7}}, "ground_state": {"method": "r²SCAN", "program": "our DFT code", "energy_above_hull_meV_per_atom": 11, "magnetic_order": "ferromagnetic"}, "run_times": {"this_property": ["Our DFT code, r²SCAN single point with Bader charges (10 atoms, 800 k-points, spin-polarised): 89 s on 16 vCPUs (AMD EPYC)."]}}